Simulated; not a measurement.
{"formula": "Tb2O3", "space_group": "C2/m", "property": "relaxed structure and formation energy", "method": {"name": "r²SCAN", "program": "our DFT code", "known_error": "On compounds of trivalent lanthanides with 4f in the core in our tests, it missed measured volumes by 1.5% and five formation enthalpies by 0.1 eV per atom on average. Its competing phases and elements may have used one too. Put on one zero, their energies agreed within 0.13 meV per atom in nine of ten, but about one magnetic run in fifty ended in another state."}, "notes": ["A learned potential took the relaxation's first steps, and DFT finished it. No distortion of lower symmetry was looked for, except any that an order of spins or orbitals brings, so the crystal may be unstable against one.", "The hull is built from a list of measured and predicted phases of these elements, in the same method. Most of those were relaxed by a learned potential and then loosely by DFT, which in a few left the potential's cell as it was.", "A label such as Tb1 counts that element's sites, in the structure's order.", "A real form can lie above another if it is made at high pressure or temperature. DFT can also misrank two forms, as r²SCAN puts rutile above anatase, and hcp Co above bcc.", "Tb is calculated as trivalent, with its 4f electrons held in the core, so their moment and levels are left out. Its PAW file is pslibrary's, regenerated with an added f projector that was set by agreement with VASP.", "Holding 4f in the core leaves false steps in formation energy from one lanthanide to the next. In our tests against measurement, and relative to La₂O₃, the sesquioxides in plain r²SCAN are bound too weakly by 0.4 eV for each Pr, 0.25 for Nd and 0.1 for Sm, and too strongly by up to 0.1 for Tb to Er and 0.2 for Tm. Gd's and Lu's, with 4f in the valence, are 0.15 and 0.2 too weak on that scale. The steps are smaller in alloys. The energy above the hull mostly cancels these steps. A frozen 4f shell overstates the lanthanides' contraction. In our r²SCAN tests against measured cells, insulators' volumes were typically 2% too large with Pr or Nd and 1 to 2% too small with Dy to Tm, against 0.5% too large with Y, La or Lu. Tb's filled 4f level can really lie above the anions' bands, and narrow the gap greatly. Tb₂O₃'s measured optical gap is 3.8 eV (quoted by Gillen et al., arXiv:1208.0503), while in our test HSE06 gave 5.1 with Tb's 4f shell frozen.", "The gap in r²SCAN is usually too narrow, unless a real 4f level lies inside it."], "structure": {"cell": {"a": 13.984, "b": 3.515, "c": 8.656, "beta": 100.03}, "sites": [["Tb", "4i", 0.135, 0, 0.4872], ["Tb", "4i", 0.1906, 0, 0.1374], ["Tb", "4i", 0.4668, 0, 0.1872], ["O", "2a", 0, 0, 0], ["O", "4i", 0.0282, 0, 0.6562], ["O", "4i", 0.2946, 0, 0.3759], ["O", "4i", 0.3251, 0, 0.0294], ["O", "4i", 0.3718, 0, 0.7171]], "relaxed_in": "r²SCAN", "before_relaxation": {"source": "a measured one from the Crystallography Open Database", "space_group": "C2/m", "cell": {"a": 14.03, "b": 3.536, "c": 8.717, "beta": 100.1}, "sites": [["Tb", "4i", 0.1349, 0, 0.4886], ["Tb", "4i", 0.1901, 0, 0.1384], ["Tb", "4i", 0.4666, 0, 0.1871], ["O", "2a", 0, 0, 0], ["O", "4i", 0.022, 0, 0.665], ["O", "4i", 0.293, 0, 0.373], ["O", "4i", 0.327, 0, 0.024], ["O", "4i", 0.372, 0, 0.724]]}}, "values": {"formation_energy_eV_per_atom": -3.848, "energy_above_hull_meV_per_atom": 23, "band_gap_eV": 4.49, "gap_is_direct": false, "least_direct_gap_eV": 4.65, "density_g_per_cm3": 8.7, "volume_Å3_per_atom": 13.97, "magnetic_order_without_4f_moments": "none", "dimensions_of_bonding": 3, "is_polar": false, "nearest_neighbours_Å": {"Tb–O": 2.2}, "neighbours": {"Tb1": "7 O at 2.25 to 2.58 Å", "Tb2": "7 O (6 at 2.24 to 2.41 and 1 at 2.72 Å)", "Tb3": "6 O at 2.20 to 2.49 Å [TbO₆ octahedron, uneven bonds, angles 81 to 108°; 1 more O at 3.14 Å]", "O1": "6 Tb (4 at 2.49 and 2 at 2.72 Å)", "O2": "4 Tb (2 at 2.21, 1 at 2.27 and 1 at 2.40 Å)", "O3": "4 Tb (2 at 2.25, 1 at 2.31 and 1 at 2.58 Å)", "O4": "4 Tb (1 at 2.20, 1 at 2.24 and 2 at 2.26 Å)", "O5": "5 Tb (1 at 2.26, 2 at 2.41 and 2 at 2.48 Å)"}, "shortest_distances_of_other_pairs_Å": {"Tb–Tb": 3.26}, "lowest_mixture_of_other_formulas": [{"formula": "Tb7O12", "space_group": "R-3", "share_of_atoms": 0.95, "formation_energy_eV_per_atom": -3.438, "structure_is_from": "the Materials Project"}, {"formula": "Tb", "share_of_atoms": 0.05}], "energy_above_that_mixture_meV_per_atom": -581}, "measured": ["Measured at an unlisted temperature: a = 14.030 Å, b = 3.536 Å, c = 8.717 Å and β = 100.10° (Zeitschrift für anorganische und allgemeine Chemie, 1968; COD 2002285). The relaxed volume is 1.6% smaller. In the measured cell, the relaxed fractional coordinates put every atom within 0.13 Å of its measured place.", "The measured bulk modulus is 133 GPa, at room temperature, by x-ray diffraction under pressure, on a powder (Ibáñez et al., arXiv:2005.12956, 2020).", "The measured pressure of the first change of structure is about 12 GPa, to the trigonal A-type phase, at room temperature, by x-ray diffraction under pressure, on a powder (Ibáñez et al., arXiv:2005.12956, 2020).", "Measured on Tb2O3 (Ia-3): band gap 3.7 eV.", "Measured on Tb2O3 (Ia-3): band gap 3.8 eV (optical edge).", "Measured on Tb2O3 (Ia-3): band gap 3.8 eV.", "Measured: density 8.561 g/cm³ (monoclinic).", "Measured on Tb2O3 (Ia-3): formation enthalpy -1828.8 kJ/mol (298 K).", "Measured on Tb2O3 (Ia-3): formation enthalpy -1870 kJ/mol.", "Measured on Tb2O3 (cubic, Ia-3): formation enthalpy -1865.2 kJ/mol (298 K).", "Measured: volume 14.19 Å³/atom (diffraction)."], "notes_on_the_results": {"notes": ["Through its 7 O, Tb1 shares a face with 1 Tb, edges with 7 Tb, and corners with 6 Tb. Through its 7 O, Tb2 shares a face with 1 Tb, edges with 8 Tb, and corners with 6 Tb. Through its 6 O, Tb3 shares edges with 9 Tb, and corners with 5 Tb (Tb–O–Tb 116 to 180°).", "The formation energy is relative to hcp Tb (taken without spin, though weak 5d moments would lower that metal by about 20 meV per atom in r²SCAN with 4f frozen) and O₂ molecules.", "The crystal lies 23 meV per atom above another structure of this formula, a measured one (COD 1537837) in space group Ia-3. That structure has a formation energy of −3.871 eV per atom and 15.2 Å³ per atom, and is listed with 40 atoms in its primitive cell. On its own mesh of k-points, that structure's gap is 4.4 eV in r²SCAN.", "The relaxed crystal is itself among the listed phases, one from the Materials Project, and the Materials Project or the COD lists a sample in its space group.", "No moments survive from a start with parallel spins.", "The band gap is indirect, from Γ to the zone-boundary point k = (1, 0, 0). The least direct gap lies at a point near k = (0.88, 0, −0.06). Here k is in the reciprocal axes of the conventional cell."]}, "run_times": {"relaxation_and_ground_state": ["Our DFT code, r²SCAN single point (15 atoms, 60 k-points, spin-polarised): 11 s on 4 vCPUs (AMD EPYC).", "Our DFT code, r²SCAN single point (15 atoms, 225 k-points): 13 s on 16 vCPUs (AMD EPYC).", "Our DFT code, r²SCAN relaxation (15 atoms, 60 k-points, 5 steps): 8 s on 16 vCPUs (AMD EPYC).", "Our DFT code, r²SCAN single point with band energies (15 atoms, 60 k-points, bands at 89 k-points): 9 s on 16 vCPUs (AMD EPYC).", "Our DFT code, r²SCAN single point with band energies, 2 runs (15 atoms, 60 k-points): 10 s (bands at 25 k-points) and 11 s (bands at 11 k-points) on 4 vCPUs (AMD EPYC).", "Together these used 10 vCPU-minutes."]}}